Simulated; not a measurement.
{"formula": "NaLiB2N2H10", "space_group": "P-1", "property": "refractive index and optical absorption", "method": {"name": "r²SCAN by independent particles, moved to HSE06's gap, without excitons, local fields, phonons or spin–orbit coupling", "program": "dft", "known_error": "In our tests on 54 crystals with direct gaps over 1.2 eV, it missed the refractive index measured below the gap by 3% on average, while Abbe numbers were about a quarter too high, and absorption near the edge was often only half the measured."}, "notes": ["Coordinates of k are in the reciprocal axes of the conventional cell.", "The remaining notes are on the crystal's structure and ground state.", "The gap in r²SCAN is typically 20 to 30% too narrow, by our tests."], "caution": "The crystal's structure or ground state is in some doubt; see the notes after the results.", "values": {"refractive_index_at_long_wavelengths": 1.54, "electronic_permittivity": 2.36, "refractive_index_at_589_nm": 1.55, "refractive_index_at_589_nm_by_polarisation": {"at 42° from c": 1.55, "at 36° from b": 1.55, "at 27° from a": 1.56}, "birefringence_at_long_wavelengths": 0.009, "birefringence_at_589_nm": 0.011, "abbe_number": 51, "onset_of_direct_absorption_at_1_per_μm_eV": 6.01, "onset_above_band_gap_eV": 0.45, "onset_of_direct_absorption_at_10_per_μm_eV": 7.13, "direct_absorption_at_589_nm_per_μm": 0, "efficiency_of_an_ideal_solar_cell_0.5_μm_thick_by_direct_absorption_percent": 0.0}, "structure": {"cell": {"a": 5.056, "b": 7.147, "c": 8.777, "alpha": 102.55, "beta": 101.36, "gamma": 109.6}, "sites": [["Na", "2i", 0.1476, 0.268, 0.4813], ["Li", "2i", 0.4907, 0.061, 0.8697], ["B", "2i", -0.0366, 0.8717, 0.2478], ["B", "2i", 0.3551, 0.6894, 0.6967], ["N", "2i", 0.1078, 0.7573, 0.1429], ["N", "2i", 0.4883, 0.2214, 0.1163], ["H", "2i", 0.0452, 0.9756, 0.7941], ["H", "2i", -0.0232, 0.6825, 0.0262], ["H", "2i", 0.0974, 0.5725, 0.6704], ["H", "2i", 0.1159, 0.9365, 0.3904], ["H", "2i", 0.1325, 0.6419, 0.1868], ["H", "2i", 0.2677, 0.1704, 0.0979], ["H", "2i", 0.2911, 0.2366, 0.7577], ["H", "2i", 0.3625, 0.8316, 0.6373], ["H", "2i", 0.4738, 0.5898, 0.6231], ["H", "2i", 0.5394, 0.341, 0.0678]], "relaxed_in": "r²SCAN", "starting_structure": "a calculated one from the Open Quantum Materials Database"}, "ground_state": {"method": "r²SCAN", "program": "dft", "energy_above_hull_meV_per_atom": 34, "magnetic_order": "none"}, "notes_on_the_results": {"notes": ["Every transition is moved up by 0.96 eV, which makes the least direct gap 5.72 eV, as in HSE06. The band gap in HSE06 is 5.56 eV, and without phonons nothing is absorbed between the two.", "The transition across r²SCAN's least direct gap, at a point near k = (0.06, −0.16, 0.25), is weak: its Kane energy 2|p|²/m is 0.07 eV, as a mean over polarisations. The first transition at that point whose mean Kane energy is 1 eV or more lies 1.56 eV higher.", "Some polarisation reaches 1 per μm at 5.78 eV, and at 6.89 eV all of them do, a spread of 1.12 eV. The first polarisation lies at 31° from b and the last at 39° from c, 66° apart.", "Up to 13 eV, the mean ε₂, smoothed, has peaks of 0.28 at 6.4 eV and 3.3 at 11.1 eV.", "The onsets share the error of HSE06's gap. In our tests on crystals other than halides to which it gave 4 to 6 eV, HSE06 missed 14 measured band gaps by 0.4 eV on average, nearly always too narrow, and 28 edges of absorption by as much, either way.", "The remaining notes are on the crystal's structure and ground state.", "Learned potentials relaxed some other structures of this formula and put them higher, and DFT didn't calculate them, so one may still be lower."]}, "run_times": {"this_property": ["HSE06 single point with band energies (32 atoms, 24 k-points, bands at 5 k-points): 15 s on 16 vCPUs (AMD EPYC).", "r²SCAN single point with independent-particle optics, 2 runs (32 atoms, 72 k-points): 10 s (1 k-point for the optics, 50 empty bands) and 1.8 min (72 empty bands) on 16 vCPUs (AMD EPYC).", "Together these used 36 vCPU-minutes."]}}